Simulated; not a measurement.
{"formula": "KLiIrBr6", "space_group": "P-31c", "property": "band gap", "method": {"name": "HSE06, without phonons or spin–orbit coupling", "program": "The DFT code (and the DFT code for the ground state's spin–orbit coupling)", "known_error": "In our one test on a magnet of a 4d or 5d metal HSE06's gap was about 2 eV wider than the measured one, and in 44 magnetic insulators of 3d metals it missed by 0.7 eV on average."}, "notes": ["The least direct gap is taken within one spin.", "HSE06 with spin–orbit coupling isn't set up here for magnets.", "Spin–orbit coupling, which is left out, may change this gap.", "An atomic sphere holds only a third to three quarters of a 4d or 5d ion's spin.", "The remaining notes are on the crystal's structure and ground state.", "The ground state's two gaps alone don't show whether spin–orbit coupling has inverted the bands.", "Without a U, r²SCAN+rVV10 can turn an insulating oxide or halide with moments into a metal.", "The magnetic orders were compared without spin–orbit coupling, which is strong on Ir, and can change which is lowest.", "r²SCAN+rVV10 can give a metal moments that are too large, or that the real one lacks, and can choose the wrong order."], "caution": "The crystal's structure or ground state is in some doubt; see the notes after the results.", "structure": {"cell": {"a": 6.684, "c": 13.982}, "sites": [["K", "2b", 0, 0, 0], ["Li", "2c", "1/3", "2/3", 0.25], ["Ir", "2d", "2/3", "1/3", 0.25], ["Br", "12i", 0.0209, 0.378, 0.6466]], "relaxed_in": "r²SCAN+rVV10", "starting_structure": "a calculated one from the Alexandria database"}, "values": {"band_gap_eV": 1.01, "gap_type": "indirect", "valence_top_at": "M", "conduction_bottom_at": "L", "least_direct_gap_eV": 1.04, "least_direct_gap_at": "L", "band_gap_with_spin_orbit_eV": null, "sizes_of_the_largest_moments_within_atomic_spheres_μB": {"Ir": 0.6}}, "ground_state": {"method": "r²SCAN+rVV10", "program": "The DFT code, and the DFT code for spin–orbit coupling, in r²SCAN's locally collinear form", "energy_above_hull_meV_per_atom": 73, "band_gap_eV": 0.0, "band_gap_with_spin_orbit_eV": 0.21, "magnetic_order": "ferromagnetic", "kind_of_order_is_decided_in_this_method": false}, "notes_on_the_results": {"notes": ["Both edges belong to the minority spin.", "The structure was relaxed as a metal's, since r²SCAN+rVV10 leaves it no gap.", "The remaining notes are on the crystal's structure and ground state.", "The magnetic order is undecided, since the lowest states are too close to rank with confidence.", "A distortion to a lower symmetry strains the crystal by up to 1.2% and shifts atoms by up to 0.06 Å, which is averaged out in the structure that is given.", "Spin–orbit coupling takes the ground state's largest spin moment from 0.51 to 0.16 μB.", "The run with the coupling has a gap of 0.21 eV, and the ground state has none without it, where one under 0.05 eV counts as none. The spins' common axis was held where it started, and another may be lower in energy.", "With spin–orbit coupling, Ir's spin density can point many ways within each atom, and r²SCAN has no unique form for that. The run with it takes the locally collinear form, which follows the spin's direction at each point. The gap and Ir's spin can depend strongly on that choice, and on the code. The projected form, which is the DFT code's default and takes only the spin along one axis, tends to give narrower gaps, and the multicollinear form wider ones. None is known to be the most accurate."]}, "run_times": {"this_property": ["HSE06 single point with band energies, 2 runs (18 atoms, 30 k-points, spin-polarised): 88 s (bands at 7 k-points) and 89 s (bands at 8 k-points) on 32 vCPUs (Intel Xeon)."]}}